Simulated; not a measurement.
{"formula": "Rb2PtAs2S6", "space_group": "P-3", "property": "electric field gradients and quadrupole couplings", "method": {"name": "r²SCAN+rVV10", "program": "dft", "known_error": "In our tests on 74 crystals, 83 quadrupole couplings of various elements lay typically 10% from the measured ones, and within 25% four times in five, though small ones can be far off."}, "notes": ["The gradients are for atoms at rest. Vzz is the tensor's principal value of largest size. A coupling is the size of eQVzz/h, for the isotope's tabulated quadrupole moment Q (Stone, IAEA, INDC(NDS)-0833, 2021).", "Spin–orbit coupling is left out, which can move the gradients at and beside Pt. In our tests it moved some heavy elements' by next to nothing, and Bi's in Bi₂Se₃ by over half."], "caution": "The crystal's structure or ground state is in some doubt; see the notes after the results.", "values": {"sites": {"Rb": {"Vzz_1e21_V_per_m2": -2.1, "asymmetry": 0.0, "isotope": "87Rb", "quadrupole_coupling_size_MHz": 6.78, "highest_NQR_line_MHz": 3.39}, "Pt": {"Vzz_1e21_V_per_m2": null}, "As": {"Vzz_1e21_V_per_m2": -19.5, "asymmetry": 0.0, "Vzz_axis": "along c", "isotope": "75As", "quadrupole_coupling_size_MHz": 147, "highest_NQR_line_MHz": 73.5}, "S": {"Vzz_1e21_V_per_m2": -18.3, "asymmetry": 0.67, "isotope": "33S", "quadrupole_coupling_size_MHz": 30.6, "highest_NQR_line_MHz": 16.4}}}, "structure": {"cell": {"a": 6.533, "c": 7.361}, "sites": [["Rb", "2d", "1/3", "2/3", 0.4124], ["Pt", "1a", 0, 0, 0], ["As", "2d", "1/3", "2/3", 0.9556], ["S", "6g", 0.1164, 0.3273, 0.7978]], "relaxed_in": "r²SCAN+rVV10", "starting_structure": "a calculated one, made by putting other elements into a structure from the Materials Project or the Crystallography Open Database and relaxing it with the learned potential PET-OMat"}, "ground_state": {"method": "r²SCAN+rVV10", "program": "dft", "energy_above_hull_meV_per_atom": 8, "magnetic_order": "none"}, "notes_on_the_results": {"notes": ["In 10²¹ V/m², Vzz comes out as +4.91 (asymmetry 0.00) at Pt. That isn't given as a value, since it's what is left of large parts that cancel, on which our codes have disagreed.", "By Löwdin's projections, As's p orbital along the axis of Vzz holds 1.17 electrons, and the two across it 0.83 each on average. These counts move charge from anions to cations, so they compare only between sites with like neighbours, and to about 0.03 electron. In our tests such counts followed large changes of a gradient, but not always those of about 10%.", "The remaining notes are on the crystal's structure and ground state.", "At its size, the gap in r²SCAN+rVV10 is typically 20 to 40% too narrow, by our tests, and can be under half the real one."]}, "run_times": {"this_property": ["r²SCAN+rVV10 single point with electric field gradients (11 atoms, 144 k-points): 25 s on 4 vCPUs (Intel Xeon).", "r²SCAN+rVV10 single point (11 atoms, 144 k-points): 34 s on 4 vCPUs (Intel Xeon).", "Together these used 3.9 vCPU-minutes."]}}